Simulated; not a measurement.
{"formula": "NbPdAl2", "space_group": "P4/mmm", "property": "Bader charges", "method": {"name": "r²SCAN, with Bader's analysis of the density", "program": "our DFT code", "known_error": "In our tests on over 100 crystals, our DFT code's and VASP's mean charges of an element differed by 0.01 e in the median, and by about 0.3 e at most, in perchlorates, where our DFT code's match a calculation with all the electrons."}, "notes": ["A Bader charge is not an oxidation state: in a salt it's usually smaller, and in an alloy it also counts how the atoms share the space.", "Our own script averages the atoms' charges, and gives any maximum of the density on a bond between two like atoms of a non-metal or metalloid to those atoms.", "Electrons between the atoms, as in an electride, count as an atom's unless the density has a maximum there."], "structure": {"cell": {"a": 2.905, "c": 7.309}, "sites": [["Nb", "1a", 0, 0, 0], ["Pd", "1b", 0, 0, 0.5], ["Al", "2h", 0.5, 0.5, 0.2758]], "relaxed_in": "r²SCAN", "starting_structure": "a calculated one from the Alexandria database"}, "values": {"mean_charges_e": {"Nb": 0.06, "Pd": -1.86, "Al": 0.9}, "mean_basin_volumes_Å3": {"Nb": 18.6, "Pd": 21.7, "Al": 10.7}}, "ground_state": {"method": "r²SCAN", "program": "our DFT code", "energy_above_hull_meV_per_atom": 70, "magnetic_order": "none"}, "run_times": {"this_property": ["Our DFT code, r²SCAN single point with Bader charges (4 atoms, 3,468 k-points): 15 s on 4 vCPUs (Intel Xeon)."]}}